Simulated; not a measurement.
{"formula": "La3Ni", "space_group": "Pnma", "property": "relaxed structure and ground state", "method": {"name": "RPBE", "program": "dft", "in_general": "The crystal is relaxed with density functional theory in a plane-wave PAW code, using RPBE, a GGA functional, with spin. DFT starts from a learned potential's guess (PET-MAD or PET-OMat) where that lies near the starting structure, and from the starting structure too where the guess goes far. A few collinear magnetic orders are tried wherever a moment survives, and the relaxation keeps the starting symmetry unless such an order lowers it. All this is at 0 K, for perfectly ordered crystals, without zero-point energy, spin–orbit coupling, a Hubbard U or long-range dispersion forces."}, "structure": {"cell": {"a": 7.277, "b": 10.414, "c": 6.707}, "sites": [["La", "4c", 0.0371, 0.25, 0.1506], ["La", "8d", 0.1707, 0.0697, 0.6743], ["Ni", "4c", 0.3809, 0.25, 0.9281]], "relaxed_in": "RPBE", "starting_structure": "a calculated one from the Materials Project", "before_relaxation": {"space_group": "Pnma", "cell": {"a": 7.111, "b": 10.253, "c": 6.682}, "sites": [["La", "4c", 0.0423, 0.25, 0.1447], ["La", "8d", 0.1628, 0.0697, 0.6754], ["Ni", "4c", 0.3789, 0.25, 0.9331]]}}, "values": {"volume_Å3_per_atom": 31.77, "density_g_per_cm3": 6.21, "formation_energy_eV_per_atom": -0.193, "band_gap_eV": 0.0, "magnetic_order": "none"}, "notes_on_the_results": {"notes": ["Relaxed La₃Ni: space group Pnma, 16 atoms in the primitive cell, 31.77 Å³ per atom, 6.21 g/cm³", "Neighbours: La1 has 2 Ni at 2.91 and 3.05 Å (143° apart) and 10 La at 3.83 to 3.95 Å. La2 has 3 Ni (1 at 2.91, 1 at 2.96 and 1 at 3.73 Å, the nearest two 96° apart) and 10 La at 3.71 to 3.95 Å. Ni has 8 La (6 at 2.91 to 3.05 and 2 at 3.73 Å).", "Formation energy: −0.193 eV per atom, from double hcp La (space group P6_3/mmc) and ferromagnetic fcc Ni (space group Fm-3m).", "Magnetism: no moments. No lower state came from starting with parallel or opposed spins.", "Band gap (RPBE): none, so it is a metal. The density of states at the Fermi level, averaged over about 0.1 eV, is 1.22 per eV per atom."]}, "run_times": {"this_calculation": ["RPBE single point, 14 runs (16 atoms): from 19 s (72 k-points, light settings) to 87 s (72 k-points, spin-polarised, light settings) on 4 vCPUs (AMD EPYC), summing to 12 min.", "RPBE single point, 5 runs (16 atoms, 72 k-points, spin-polarised, light settings): 14 to 24 s each on 16 vCPUs (AMD EPYC), summing to 90 s.", "RPBE relaxation (16 atoms, 90 k-points, 6 steps): 25 s on 16 vCPUs (AMD EPYC).", "RPBE single point with band energies (16 atoms, 90 k-points, bands at 114 k-points): 32 s on 16 vCPUs (AMD EPYC).", "Together these used 89 vCPU-minutes."]}}